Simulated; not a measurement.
{"formula": "Na2Eu(CO3)F3", "space_group": "Pbca", "property": "effective masses", "method": {"name": "r²SCAN without spin–orbit coupling or phonons, as the bare bands' conductivity masses, averaged over each edge's carriers at 300 K", "program": "The DFT code and BoltzTraP2 26.3.1"}, "notes": ["A carrier's mass is the harmonic mean over directions.", "The distance to the next band is the least at one k-point, among the states within 0.1 eV of the edge.", "A density-of-states mass is that of one band with both spins which would hold as many carriers.", "Spin–orbit coupling on its heavy atoms can change the masses markedly.", "The moments are held in their order, which a real crystal may have lost at 300 K. Another order, even of nearly the same energy, can halve or double a heavy mass.", "Values are capped at 50 mₑ. A heavier mass is only rough, and the interpolation's noise can make it far too light.", "Coordinates of k are in the reciprocal axes of the conventional cell.", "The remaining notes are on the crystal's structure and ground state.", "r²SCAN puts Eu's filled 4f levels too high, which narrows the gap of a compound of divalent Eu or closes it, and its volume can be 5% too small. It also binds trivalent Eu too weakly, by about 0.6 eV for each Eu atom beyond its usual error, in our test against measurement.", "Beside the open 4f shell of trivalent Ce, Eu or Yb, the gap in r²SCAN usually opens at the 4f levels, and was 4 to 8 times too narrow in our tests on five oxides.", "r²SCAN can choose the wrong magnetic order, or give one to a crystal that really has none."], "caution": "Some of these results are doubtful; see the notes after them.", "structure": {"cell": {"a": 6.59, "b": 10.745, "c": 14.116}, "sites": [["Na", "8c", 0.0562, 0.0091, 0.1047], ["Na", "8c", 0.2475, 0.7187, 0.7556], ["Eu", "8c", -0.0036, 0.1851, 0.4837], ["C", "8c", -0.0013, 0.0175, 0.3218], ["O", "8c", 0.0104, 0.5612, 0.7557], ["O", "8c", 0.0431, 0.1332, 0.3115], ["O", "8c", 0.0646, 0.0145, 0.5939], ["F", "8c", 0.1553, 0.6214, 0.4812], ["F", "8c", 0.1891, 0.2164, 0.1036], ["F", "8c", 0.2028, 0.1609, 0.9172]], "relaxed_in": "r²SCAN", "starting_structure": "a measured one from the Crystallography Open Database"}, "values": {"electron_mass_mₑ": "over 50", "electron_masses_by_direction_mₑ": {"along a": "over 50", "along b": "over 50", "along c": "over 50"}, "electron_density_of_states_mass_mₑ": 34, "effective_density_of_conduction_states_at_300_K_per_cm3": 5e+21, "conduction_bottom_at": "zone-boundary point k = (0.5, 0.5, 0)", "distance_to_the_next_conduction_band_of_its_spin_eV": 0.0, "distance_to_the_conduction_bottom_of_the_other_spin_eV": 3.87, "hole_mass_mₑ": "over 50", "hole_masses_by_direction_mₑ": {"along b": "over 50", "along c": "over 50", "along a": "over 50"}, "hole_density_of_states_mass_mₑ": 18, "effective_density_of_valence_states_at_300_K_per_cm3": 2e+21, "valence_top_at": "Γ", "distance_to_the_next_valence_band_of_its_spin_eV": 0.0, "distance_to_the_valence_top_of_the_other_spin_eV": 0.19}, "ground_state": {"method": "r²SCAN", "program": "dft", "energy_above_hull_meV_per_atom": 0, "magnetic_order": "ferromagnetic", "kind_of_order_is_decided_in_this_method": false}, "notes_on_the_results": {"notes": ["The conduction band comes within 0.02 eV of its bottom at Γ too.", "Electrons, whose edge lies at the zone-boundary point k = (0.5, 0.5, 0): 750 mₑ along a, 790 along b and 1000 along c, with a harmonic mean of 840. Their band comes within 0.02 eV of that edge at Γ, where the gap counts as direct. Their density-of-states mass, that of one band with both spins which would hold as many carriers as all their valleys do, is 34.2 mₑ. Four bands of one spin meet at the edge, to within 5 meV. The other spin's edge lies about 3.87 eV higher.", "Holes, whose edge lies at Γ: 100 mₑ along b, 110 along c and 150 along a, with a harmonic mean of 120. Their density-of-states mass, that of one band with both spins which would hold as many carriers as all their valleys do, is 18.3 mₑ. At the edge's own wavevector, the next band of its spin lies 0.01 eV lower. Among the states within 0.1 eV of the edge, that vertical distance falls to zero. The other spin's edge lies about 0.19 eV lower.", "The gap of these bands, 0.63 eV, is well under HSE06's, 3.08, so their edges may be other states than the real ones, or have other shapes.", "The interpolation failed our checks on a uniform k-mesh of 60 points, so these masses are from one of 144, with any finer points near the band edges.", "A check of the slopes at some points suggests that the interpolation makes the electrons about 8% too heavy.", "A check of the slopes at some points suggests that the interpolation makes the holes about 11% too heavy.", "The remaining notes are on the crystal's structure and ground state.", "Its Eu has a moment of about 6 μB, which marks it as trivalent, or nearly so. The real trivalent ion has no moment in its ground state, since its orbital moment, which is left out here, cancels its spin. r²SCAN also puts its one empty majority-spin 4f level at or just above the Fermi level, which closes any real gap or makes it far too narrow.", "The magnetic order is undecided, since the lowest states are too close to rank with confidence."], "on_the_method": {"known_error": "We have no test on magnets or on bands as narrow as its electrons' and holes', whose masses depend strongly on the functional, and whose real carriers often hop as small polarons."}}, "run_times": {"this_property": ["r²SCAN single point with band energies, 19 runs (80 atoms, 54 k-points, spin-polarised): from 1.8 min (bands at 4 k-points) to 10 min (bands at 108 k-points) on 16 vCPUs (Intel Xeon), summing to 2.0 h.", "BoltzTraP2, band interpolation and Boltzmann transport, 2 runs (80 atoms, 44 bands): 4 s (18 irreducible k-points) and 8 s (94 irreducible k-points) on 4 vCPUs (AMD EPYC).", "Together these used 32 vCPU-hours."]}}